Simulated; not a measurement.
{"defect": "a dangling bond on Ge, backed by two Ge and one O", "passivant": "H", "place": "0.3 Å into the Ge from interface 2, the lower (001) face of Ge under HfO₂", "stack": "HfO₂ on Ge(001)", "series": ["one dangling bond's passivants (at H105, a dangling bond on Ge, backed by two Ge and one O) in a stack of HfO₂ on Ge(001), by the passivant", "H on the dangling bonds in a stack of HfO₂ on Ge(001)"], "model": "The clean cell has 215 atoms and is 11.4 × 11.4 Å in the plane. It repeats 15 Å of Ge and 13 Å of amorphous HfO₂, with no vacuum. The cell is a periodic stack of 15 Å of Ge(001), at its own r²SCAN lattice in the plane, and 13 Å of amorphous HfO₂, of about 10.0 g/cm³. The channel's two faces have 24 Ge–O and 4 Ge–H bonds, and 2 Ge–Ge between their own atoms. The film has just enough oxygen to close every shell. The learned potentials NEP89 and PET-MAD melted the film and cooled it over about 160 ps, with restraints that kept the faces' chosen bonds, the layers and a small dipole, and kept it from crystallising. It was chosen from several such quenches for a clean gap and a weak field in the channel, in r²SCAN. r²SCAN made and undid 12 defects in it, to let it settle, and relaxed its atoms and its period. A real interface has many local structures, and this is only one model.", "method": "Plane-wave PAW DFT in our DFT code, with waves that fade out about a cutoff of 510 eV and end at 561, the one k-point (¼, ¼, ¼) and 0.01 eV of Gaussian smearing. The meta-GGA r²SCAN and the screened hybrid HSE06 each relaxed all the atoms, at a fixed lattice. The learned potential PET-MAD, which knows no charge, relaxed 11 starts of the bare defect and 13 with the passivant, and proposed their forms. Rough neutral single points, and then the relaxed states' orbitals, suggested which charges could be stable with the Fermi level between about -1.6 and 2.5 eV on HSE06's scale below. No charge past ±4 was tried, nor past ±2 in a cell that differs from the clean one only by an O atom or an added H. r²SCAN relaxed the likeliest forms, and any that were built by rule, with the charge +1, 0 or −1 when bare and 0 with the passivant. In each charge that the passivated one held, it also relaxed any new form among the lowest two that another learned potential found from those forms and 32 or more distortions. HSE06 relaxed the lowest of them, and further starts. Each charge's lowest state was then solved again with a free spin and a search for lower electronic states. A charge counts only if it stays at the defect, and its periodic images are removed by this study's own solution of Komsa and Pasquarello's model for layered dielectrics. The single points are only of the charges that HSE06 holds. So small a cell can't show a shallow level. A layer's band edges are calculated apart, in the same functional on a k-mesh, and lined up by the potential at its inner atoms. They are the bulk material's, and lack a thin layer's confinement, though a monolayer's are those of the lone sheet. A crystal's have r²SCAN's shift from spin–orbit coupling, which nothing else has, and a glass's lie in the tails of its bands. No energy has vibrations or temperature.", "known_errors": "Against 10 measured activation energies of H₂'s reaction with dangling bonds and of the H's loss, with zero-point terms, HSE06 was 0.35 eV off on average (16% of their size). That missed our marks, but beat predicting no change between like cases. The others' mean misses were: HISS 0.36 eV (17%), r²SCAN 0.39 eV (18%). At the Si and Ge of a channel, its barriers counted from H₂ in the gas were on average 0.33 eV too low (21%), and its energies to free an H atom 0.48 eV too high (18%). Some of the measured barriers count from H₂ dissolved in the oxide, which could move that first error by 0.1 eV (6%) either way. Those are all in Si, SiGe, SiC or SiO₂, and no other material's, passivant's or step's energy was checked. r²SCAN's anharmonic X–H stretches were on average 2.6% from 12 measured ones, some of them on free surfaces. That failed our check, as it did no better between like cases than predicting no change. Against 10 measured levels of dangling bonds at Si and SiC under SiO₂, HSE06 was 0.58 eV off on average (28% of the gap). That failed our check, as it did no better between like cases than predicting no change. On Si its +1/0 levels were on average 0.31 eV too low (28%), and its 0/−1 levels 0.13 eV too high (12%). On SiC those of a C adatom over a second-layer C, which may not be the measured centre, were 2.01 eV too high (62%). Against 46 measured levels of main-group defects in bulk crystals, placed in the middle of such stacks' channels, HSE06 gave a value for 43, and was 0.13 eV off on average (7% of the gap). That missed our marks, but beat predicting no change between like cases. Against 24 measured levels of transition metals placed likewise, HSE06 was 0.18 eV off on average (13% of the gap). That passed our check. Against 9 measured levels in insulators, which are less surely assigned, HSE06 gave a value for 7, and was 0.54 eV off on average (8% of the insulator's calculated gap), mostly too low. That missed our marks, but beat predicting no change between like cases. Against 36 measured valence offsets at insulators, HSE06 was 0.73 eV off on average (36% of their size), mostly too low. That missed our marks, but beat predicting no change between like cases. HSE06's isotropic hyperfine couplings were a median of 22% from 9 measured ones. That missed our marks, but beat predicting no change between like cases. This stack's HSE06 barrier for holes from Ge into amorphous HfO₂, as a mean over its interfaces, is 0.86 eV (32%) under the median of 6 laboratories' measurements, which span 0.6 eV. This stack's HSE06 barrier for electrons from Ge into amorphous HfO₂, as a mean over its interfaces, is 1.05 eV (53%) over the median of 3 laboratories' measurements. A 4×4 k-mesh moved r²SCAN's formation energies of seven defects by up to 0.03 eV (about 1%) in a stack on Si that is 12 Å wide, and a Si vacancy's by 0.18 eV (about 5%) in one of 11 Å. The search for forms had one round unless the method says two, and it can miss a lower one, above all in a glass. After one round, a harder search put some charge over 0.1 eV lower in r²SCAN in 18 of 70 random defects, by 0.55 eV on average (19% of those formation energies) and up to 1.3. After two, a third round did so in 8 of 50 others, by 0.47 eV on average (23% of those formation energies) and up to 1.0. A state with fewer than two unpaired electrons had our DFT code's light search for lower electronic states, and its standard one lowered none of 180 such states. In 139 defects, VASP's r²SCAN levels on the same structures differed by 0.02 eV on average (0.8% of the first layer's HSE06 gap). In 73 cases drawn at random, a wider search from another seed found a passivated form over 0.1 eV lower in r²SCAN for 21, by up to 3.44 eV (74% of its binding energy). In 69 cases, VASP's r²SCAN binding energy on the same structures differed by 0.03 eV on average (0.5%).", "notes": ["The passivated site is the clean stack's own, which was built round this H.", "In each charge the search preferred forms in which the passivant stays as a cap on that atom. One with other bonds can be lower.", "The lone interstitial: In HSE06's charge +1 it brings the new bonds Ge42–H216, Ge53–H216, O125–Hf202 and Hf131–O198. In HSE06's charge −1 it brings the new bond Ge29–H216. In charge +1 the atoms ended in different forms in HSE06 and r²SCAN, so part of their difference is one of structure.", "Bare: At a level outside the gap of Ge, one of the two charges would in time give its carrier to those bands. It stays at the defect here, since this thin cell's gap is wider or its own atoms hold it.", "With the passivant: No other charge was run, as no form had an orbital at the defect that could take one in that range. This cell can't show a shallow level.", "With the passivant: The defect may have further levels in its own layer's wider gap, since a charge whose orbital lies in the bands of Ge can't be kept on it here."], "conventions": "Edges, levels and orbitals count from each functional's own valence edge of Ge, where that layer comes nearest to the bare defect, though a lone interstitial inside that layer counts from the edge at its own place. A built-in field makes that edge vary with depth, which moves any energy that changes the charge. A binding energy is what it takes to remove the passivant, and a reaction energy is negative where passivation gives energy off. An energy at an edge or at mid-gap has the Fermi level there in Ge, and each defect in its lowest held charge. Atoms keep their numbers in the clean stack, added ones follow those, and z runs across the layers. Each near atom is at its periodic image nearest the defect, so a bond may cross the cell's edge. An IAO charge is an atom's charge in our DFT code's intrinsic atomic orbitals.", "band_edges_eV": {"HSE06": {"Ge": {"valence": 0.0, "conduction": 0.67}, "amorphous HfO₂": {"valence": -1.79, "conduction": 3.76}}, "HISS": {"Ge": {"valence": 0.0, "conduction": 0.93}, "amorphous HfO₂": {"valence": -2.1, "conduction": 4.26}}, "TASK": {"Ge": {"valence": 0.0, "conduction": 0.73}, "amorphous HfO₂": {"valence": -1.36, "conduction": 3.96}}, "r²SCAN": {"Ge": {"valence": 0.0, "conduction": 0.26}, "amorphous HfO₂": {"valence": -1.26, "conduction": 3.19}}, "G₀W₀ from HSE06, in the bulk crystal, on HSE06's scale, with no like correction to the defect's levels": {"known_error": "G₀W₀'s edges aren't shown to be better than the hybrids'.", "Ge": {"valence": -0.51, "conduction": 0.27}}}, "binding_energy_eV": {"against a free H atom": {"with both in charge 0": {"HSE06": 3.03, "HISS": 3.16, "r²SCAN": 3.05}, "at the valence edge": {"HSE06": 3.03, "HISS": 3.16, "r²SCAN": 2.9}, "at mid-gap": {"HSE06": 2.72, "HISS": 2.97, "r²SCAN": 2.76}, "at the conduction edge": {"HSE06": 2.39, "HISS": 2.51, "r²SCAN": 2.63}}, "against interstitial H, as found at one place 5.3 Å into the Ge": {"at the valence edge, where HSE06 gives that the charge +1": {"HSE06": 1.81, "r²SCAN": 1.87}, "at mid-gap, where HSE06 gives that the charge +1": {"HSE06": 1.84, "r²SCAN": 1.87}, "at the conduction edge, where HSE06 gives that the charge −1": {"HSE06": 1.37, "r²SCAN": 1.72}}}, "reaction_energy_at_mid-gap_eV": {"exchanging atoms with H₂ molecules": {"HSE06": -0.46, "HISS": -0.71, "r²SCAN": -0.43}}, "effect on the gap of Ge": {"bare, it has a deep level in the gap; with the passivant, it is neutral across the gap": ["HSE06", "HISS"], "bare, it has the charge −1 across the gap, as a fixed charge or an ionised acceptor; with the passivant, it is neutral across the gap": ["r²SCAN"]}, "lowest_held_charges_as_the_Fermi_level_rises_through_that_gap": {"bare": {"HSE06": ["0", "−1"], "HISS": ["0", "−1"], "TASK": ["0", "−1"], "r²SCAN": ["−1"]}, "passivated": {"HSE06": ["0"], "HISS": ["0"], "r²SCAN": ["0"]}}, "charge_transition_levels_eV": {"bare": {"+1/0": {"HSE06": -0.26, "HISS": -0.14, "TASK": -0.39, "r²SCAN": -0.43}, "0/−1": {"HSE06": 0.03, "HISS": 0.28, "TASK": 0.05, "r²SCAN": -0.15}}, "passivated": "No deep level was found."}, "agreement_of_the_functionals": {"spread_of_the_binding_energy_at_mid-gap": "0.25 eV, or 9% of HSE06's binding energy", "all_give_the_reaction_with_the_elements_one_sign": true, "all_give_one_effect_on_the_gap": false}, "bare_at_mid-gap_in_HSE06": [{"charge": "−1", "net_spin_moment_mu_B": 0, "atoms": [{"atom": "Ge3", "bonds_angstrom": {"O100": 2.015, "Ge11": 2.602, "Ge16": 2.624}, "bond_angles_degrees": [90.9, 95.2, 104.4], "iao_charge": 0.39, "iao_charge_in_the_clean_stack": 0.54}], "largest_move_of_a_host_atom_angstrom": {"within 5 Å": 0.53, "beyond": 0.07}, "included_correction_for_periodic_images_eV": 0.02}], "passivated_in_HSE06": [{"charge": "0", "net_spin_moment_mu_B": 0, "atoms": [{"atom": "Ge3", "bonds_angstrom": {"H105": 1.52, "O100": 1.878, "Ge11": 2.463, "Ge16": 2.499}, "bond_angles_degrees": [98.6, 105.6, 108.7, 110.6, 113.4, 118.9], "iao_charge": 0.54, "iao_charge_in_the_clean_stack": 0.54}, {"atom": "H105", "bonds_angstrom": {"Ge3": 1.52}, "iao_charge": 0.01, "iao_charge_in_the_clean_stack": 0.01}], "distances_across_the_defect_angstrom": {"Ge3–H105": 1.52}, "largest_move_of_a_host_atom_angstrom": {"within 5 Å": 0.01, "beyond": 0.01}, "included_correction_for_periodic_images_eV": 0.0, "near_atoms_angstrom": {"H105": [0.34, -0.18, -0.66], "Ge3": [-0.34, 0.18, 0.66], "O100": [-1.45, 1.56, 0.03], "Ge11": [1.26, 1.26, 2.19], "O209": [-0.33, -2.47, -1.4], "Ge16": [-1.57, -1.61, 1.9], "O168": [2.22, -0.69, -1.86], "O114": [-0.98, 0.86, -3.12], "Hf185": [-1.59, 2.42, -1.97], "Hf149": [1.48, -2.48, -2.11], "O104": [3.42, 1.74, -0.31], "O213": [0.34, 3.0, -2.42], "Ge6": [-2.65, 2.71, 0.89], "O106": [2.61, -3.25, -0.62], "Hf182": [3.71, 0.66, -1.99], "O161": [2.48, 1.65, -3.26], "Hf147": [0.64, 1.67, -4.11], "Ge24": [-2.91, -0.22, 3.48], "Ge17": [-0.04, 2.62, 3.73]}}], "hydrogen's_vibrations_in_r²SCAN": {"charge": "0", "stretches_with_only_that_bond's_atoms_moving_per_cm": [{"bond": "Ge3–H105", "length_angstrom": 1.52, "with_H": {"harmonic": 2148, "anharmonic_fundamental": 2068}, "with_D": {"harmonic": 1530, "anharmonic_fundamental": 1489}}], "harmonic_modes_of_its_H_with_all_other_atoms_held_per_cm": [538, 703, 2135], "their_zero_point_energy_eV": {"H": 0.209, "D": 0.148}}, "run_times": ["r²SCAN relaxation in our DFT code, 36 runs (214 to 216 atoms): 165 to 2,362 s each on 16 vCPUs (AMD EPYC, AMD EPYC 9755, Intel Xeon, Intel Xeon 6975P-C).", "search of the defect's forms with the learned potential PET-MAD, 4 runs (214 to 216 atoms): 159 to 267 s each on 16 vCPUs (AMD EPYC, Intel Xeon).", "r²SCAN single point with a search for lower states in our DFT code, 9 runs (214 to 216 atoms): 225 to 1,122 s each on 32 vCPUs (AMD EPYC, AMD EPYC 9755, Intel Xeon).", "r²SCAN rough single points on the proposed forms in our DFT code, 7 runs (214 to 216 atoms): 122 to 474 s each on 16 vCPUs (AMD EPYC, Intel Xeon 6975P-C, Intel Xeon Platinum 8375C).", "HSE06 relaxation in our DFT code (215 atoms): 27 s on one H200.", "HSE06 single point with a search for lower states in our DFT code, 3 runs (214 to 215 atoms): 62 to 68 s each on one H200.", "HSE06 relaxation in our DFT code, 12 runs (214 to 216 atoms): 433 to 5,145 s each on 32 vCPUs (AMD EPYC, AMD EPYC 9755, Intel Xeon).", "HSE06 single point with a search for lower states in our DFT code, 4 runs (214 to 216 atoms): 62 to 68 s each on one H100.", "HISS single point with a search for lower states in our DFT code, 4 runs (214 to 215 atoms): 84 to 97 s each on one H200.", "TASK single point with a search for lower states in our DFT code, 4 runs (214 to 215 atoms): 187 to 595 s each on 32 vCPUs (AMD EPYC).", "relaxations with a learned potential, and not DFT, 7 runs (215 to 216 atoms): 5 to 12 s each on one shared H100.", "HSE06 single point with a search for lower states in our DFT code (215 atoms): 1,196 s on 60 vCPUs (AMD EPYC).", "HISS single point with a search for lower states in our DFT code (215 atoms): 85 s on one H100.", "r²SCAN displacements of hydrogen in our DFT code (215 atoms): 1,204 s on 16 vCPUs (Intel Xeon)."]}